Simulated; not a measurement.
{"formula": "YNi6Ge4", "space_group": "P-6m2", "property": "electric field gradients and quadrupole couplings", "method": {"name": "r²SCAN", "program": "our DFT code", "known_error": "In our tests on 74 crystals, 83 quadrupole couplings of various elements lay typically 10% from the measured ones, and within 25% four times in five, though small ones can be far off."}, "notes": ["The gradients are for atoms at rest. Vzz is the tensor's principal value of largest size. A coupling is the size of eQVzz/h, for the isotope's tabulated quadrupole moment Q (Stone, IAEA, INDC(NDS)-0833, 2021). A site's number counts its element's sites in the structure's order."], "caution": "Some of these results are doubtful; see the notes after them.", "values": {"sites": {"Y": {"Vzz_1e21_V_per_m2": -3.91, "asymmetry": 0.0}, "Ni1": {"Vzz_1e21_V_per_m2": 1.38, "asymmetry": 0.81, "isotope": "61Ni", "quadrupole_coupling_size_MHz": 5.4, "highest_NQR_line_MHz": 2.98}, "Ni2": {"Vzz_1e21_V_per_m2": -2.35, "asymmetry": 0.5, "isotope": "61Ni", "quadrupole_coupling_size_MHz": 9.19, "highest_NQR_line_MHz": 4.78}, "Ge1": {"Vzz_1e21_V_per_m2": -4.36, "asymmetry": 0.0, "Vzz_axis": "along c", "isotope": "73Ge", "quadrupole_coupling_size_MHz": 20.6, "highest_NQR_line_MHz": 3.44}, "Ge2": {"Vzz_1e21_V_per_m2": 8.23, "asymmetry": 0.28, "Vzz_axis": "at right angles to c", "isotope": "73Ge", "quadrupole_coupling_size_MHz": 39.0, "highest_NQR_line_MHz": 6.46}}}, "structure": {"cell": {"a": 6.751, "c": 3.748}, "sites": [["Y", "1a", 0, 0, 0], ["Ni", "3j", 0.5369, 0.4631, 0], ["Ni", "3k", 0.2056, 0.7944, 0.5], ["Ge", "1c", "1/3", "2/3", 0], ["Ge", "3k", 0.8079, 0.1921, 0.5]], "relaxed_in": "r²SCAN", "starting_structure": "a calculated one from the Alexandria database"}, "ground_state": {"method": "r²SCAN", "program": "our DFT code", "energy_above_hull_meV_per_atom": 7, "magnetic_order": "none"}, "notes_on_the_results": {"notes": ["By Löwdin's projections, Ge1's p orbital along the axis of Vzz holds 1.16 electrons, and the two across it 1.08 each on average; Ge2's p orbital along the axis of Vzz holds 0.93 electrons, and the two across it 1.10 each on average. These counts move charge from anions to cations, so they compare only between sites with like neighbours, and to about 0.03 electron. In our tests an imbalance of under 0.2 electron followed the gradient poorly.", "The gradient at Ni1 and Ni2 is less sure than the known error says. In our repeats of gradients over 0.3 × 10²¹ V/m² that passed our other checks, our DFT code's and VASP's sizes differed by over a quarter at 17 of 48 sites of Ni and 12 of 44 of Ir, against 4% of all others.", "At Y, Ni1 and Ni2, a coarser mesh of k-points may change the gradient by up to a quarter, or by 0.04 × 10²¹ V/m² where it is small.", "Where the asymmetry is near 1, Vzz's sign and axis say little."]}, "run_times": {"this_property": ["Our DFT code, r²SCAN single point with electric field gradients (11 atoms, 1,700 k-points): 12 s on 16 vCPUs (AMD EPYC).", "Our DFT code, r²SCAN single point with electric field gradients (11 atoms, 832 k-points): 41 s on 4 vCPUs (AMD EPYC).", "Our DFT code, r²SCAN single point (11 atoms, 832 k-points): 57 s on 4 vCPUs (AMD EPYC).", "Together these used 9.7 vCPU-minutes."]}}